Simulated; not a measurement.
{"formula": "Li3SmSb2", "space_group": "P-3m1", "property": "vacancy", "of": {"defect": "Li vacancy", "site": ["Li", "1a", 0, 0, 0], "charge": 0}, "method": {"name": "r²SCAN supercell, relaxed in a fixed cell", "program": "our DFT code", "known_error": "In 25 pure metals the vacancy's energy was 0.3 eV from the measured one on average and up to 1.1 eV off; no alloy or metallic compound was checked, and of magnetic compounds only two oxides, whose O vacancies were 0.3 and 0.9 eV too high."}, "notes": ["It is in a supercell of 54 atoms that repeats every 10.7 Å.", "Its cell was run without spin, so no moment was looked for. The defect shifts the Fermi level of so small a cell, so the energy can lie 0.5 eV above a lone defect's.", "The 4f electrons of Sm are held in the core, so their moments are left out, and their number can't change beside a vacancy.", "In the compound the chemical potential of Li is at most its element's, and wherever it is lower, the vacancy costs less by as much.", "An element's sites are numbered in the order in which the structure lists them.", "The values leave out spin–orbit coupling.", "The remaining notes are on the crystal's structure and ground state.", "Sm is calculated as trivalent, with its 4f electrons held in the core, so their moment and levels are left out. Its PAW file is pslibrary's, regenerated with an added f projector that was set by agreement with VASP.", "The ground state's values with spin–orbit coupling are our DFT code's without it, plus the changes that VASP finds in r²SCAN, since our DFT code can't add it with our PAW files that hold 4f electrons in the core."], "caution": "The crystal's structure or ground state is in some doubt; see the notes after the results.", "values": {"formation_energy_with_its_atom_put_in_its_element_eV": 1.13, "the_same_with_no_atom_moved_eV": 1.34, "element_as": "bcc Li (space group Im-3m)", "change_of_net_moment_without_4f_moments_muB": null}, "structure": {"cell": {"a": 4.567, "c": 7.279}, "sites": [["Li", "1a", 0, 0, 0], ["Li", "2d", "1/3", "2/3", 0.1463], ["Sm", "1b", 0, 0, 0.5], ["Sb", "2d", "1/3", "2/3", 0.7526]], "relaxed_in": "r²SCAN", "starting_structure": "a calculated one from the Materials Project"}, "ground_state": {"method": "r²SCAN", "program": "our DFT code", "energy_above_hull_meV_per_atom": 0, "magnetic_order_without_4f_moments": "none"}, "notes_on_the_results": {"notes": ["Of the sites that DFT relaxed, the cheapest is Li1.", "Relaxing moves the nearest atoms: 6 Li by 0.16 Å inwards; 6 Sb by 0.05 Å outwards.", "A learned potential (PET-OMat) gave DFT its first guesses, and found no other low minimum by pushing the atoms around this vacancy. Also relaxed: Li2, 0.19 eV higher (its largest move is Li's 0.58 Å). That comparison is only on the relaxation's coarser k-points.", "The remaining notes are on the crystal's structure and ground state.", "The ground state's bands, in r²SCAN, touch or overlap only slightly, and that functional can close a real gap."]}, "run_times": {"this_property": ["The learned potential PET-OMat, relaxations of a supercell with a vacancy (53 atoms, 2 defect positions): 48 s on 16 vCPUs (AMD EPYC).", "Our DFT code, r²SCAN relaxation in a fixed cell, 4 runs (3×3×3 k-mesh): from 24 s (54 atoms, 4 steps) to 48 s (53 atoms, 6 steps) on 16 vCPUs (AMD EPYC), summing to 2.3 min.", "Our DFT code, r²SCAN single point, 4 runs: from 14 s (53 atoms, 3×3×3 k-mesh) to 39 s (53 atoms, 175 k-points) on 16 vCPUs (AMD EPYC), summing to 1.8 min.", "Our DFT code, r²SCAN single point (6 atoms, 243 k-points): 7 s on 4 vCPUs (AMD EPYC).", "Together these used 80 vCPU-minutes.", "Its runs, timed or not, include those on the perfect crystal, but not any shared ones behind its element's energy."]}}